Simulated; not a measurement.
{"series": "Wet etching of Si(OH)₃–OSn(OH)₃, with 3 further water molecules", "what_changes": "the etchant", "about": "These values are gathered from the members' own records, and the series may have further members that aren't given here. A pair of members is compared in the methods that have both. The methods disagree on it if two put it in opposite orders, each by more than any stated margin, and it's otherwise too close to tell if one is within that margin. Signs are counted likewise. A percentage is null where the mean size is within the margin. Agreement between methods doesn't show that they're right.", "quantities": [{"quantity": "the free-energy barrier at 25 °C, in kJ/mol, as the largest rise from the separate reactants, their complex or an intermediate", "methods_and_checks": ["Each cluster is a free molecule, whose name gives the bond that breaks after a dash, or as atoms 1 and 2 of its SMILES, and one step's rate isn't a film's etch rate. The functionals' values are def2-TZVPD single points by PySCF 2.15.1, in SMD water unless another continuum is named, on B3LYP-D4's structures, which a learned potential proposed, and with B3LYP-D4's vibrations. Any CCSD(T) is Psi4 1.11's DLPNO, with MP2's correction to the basis limit and ωB97M-V's solvation. The separate reactants are the cluster alone, and the etchant with its waters, each at 1 mol/L but for water, which is pure. Every method's barrier is along the path whose top is the lowest found by ωB97M-V, though it may start from a minimum beside that path, and every method's highest free energy is on that same path, which needn't be the lowest by the other methods. These calculations missed their check against measurements. ωB97M-V's barriers are 13 kJ/mol (17%) off on average for molecules in water, and order 49 of 53 clearly different pairs rightly, but its differences are about as far off as the measured ones are large. Against films' etch rates it's 27 kJ/mol (30%) off for Si, Ge and their compounds, and 44 (54%) too low for metals' oxides. It orders only 24 of 35 clear pairs of films rightly, and wrongly makes nitride faster than silica in dilute HF, and Ge slower than Si in H₂O₂.", "A metal starts with at most four neighbours here, fewer than it has in many solids, and so may react far more easily than its film. Its levels include its uptake of water, which is taken to be fast, so they aren't like for like with a nonmetal's. It can take up only the case's own few waters, which it shares with any second metal, so it may still have too few.", {"for": ["OH⁻", "H₃O⁺ (hydrolysis)", "water, helped by H₃PO₄"], "about": "Water's own path also runs in such a bath, so a barrier above water's doesn't mean that this etchant slows the step."}, {"for": ["HF with H₃O⁺"], "about": "The etchant's parts start together, and the cost of bringing them together from a dilute bath is left out."}], "members": [{"member": "water", "note": "Associative.", "ωB97M-V": 58.4, "PBE0-D3(BJ)": 65.1, "r²SCAN-D4": 61.6, "LC-ωPBE-D3(BJ)": 61.0, "ωB97M-V in C-PCM": 64.2}, {"member": "OH⁻", "note": "Associative.", "ωB97M-V": 72.2, "PBE0-D3(BJ)": 74.4, "r²SCAN-D4": 70.2, "LC-ωPBE-D3(BJ)": 71.0, "ωB97M-V in C-PCM": 72.4}, {"member": "H₃O⁺ (hydrolysis)", "note": "Associative.", "ωB97M-V": 63.8, "PBE0-D3(BJ)": 64.0, "r²SCAN-D4": 59.7, "LC-ωPBE-D3(BJ)": 60.4, "ωB97M-V in C-PCM": 71.0}, {"member": "HF", "note": "Associative.", "ωB97M-V": 46.3, "PBE0-D3(BJ)": 46.3, "r²SCAN-D4": 39.6, "LC-ωPBE-D3(BJ)": 45.8}, {"member": "F⁻", "note": "Associative.", "ωB97M-V": 61.1, "PBE0-D3(BJ)": 61.0, "r²SCAN-D4": 52.8, "LC-ωPBE-D3(BJ)": 60.1, "ωB97M-V in C-PCM": 61.3}, {"member": "HF with H₃O⁺", "note": "Associative. Its zero leaves out the coming together of HF and H₃O⁺ from a dilute bath, whose free energy is +21 kJ/mol by ωB97M-V at 1 mol/L, from three waters round each.", "ωB97M-V": 43.9, "PBE0-D3(BJ)": 49.3, "r²SCAN-D4": 43.4, "LC-ωPBE-D3(BJ)": 46.5, "ωB97M-V in C-PCM": 53.2}, {"member": "H₃PO₄", "note": "Associative.", "ωB97M-V": 50.7, "PBE0-D3(BJ)": 58.0, "r²SCAN-D4": 54.5, "LC-ωPBE-D3(BJ)": 51.5, "ωB97M-V in C-PCM": 62.2}, {"member": "water, helped by H₃PO₄", "note": "Associative.", "ωB97M-V": 68.9}]}, {"quantity": "the path's highest free energy above the separate reactants at 25 °C, in kJ/mol", "methods_and_checks": ["Each cluster is a free molecule, whose name gives the bond that breaks after a dash, or as atoms 1 and 2 of its SMILES, and one step's rate isn't a film's etch rate. The functionals' values are def2-TZVPD single points by PySCF 2.15.1, in SMD water unless another continuum is named, on B3LYP-D4's structures, which a learned potential proposed, and with B3LYP-D4's vibrations. Any CCSD(T) is Psi4 1.11's DLPNO, with MP2's correction to the basis limit and ωB97M-V's solvation. The separate reactants are the cluster alone, and the etchant with its waters, each at 1 mol/L but for water, which is pure. Every method's barrier is along the path whose top is the lowest found by ωB97M-V, though it may start from a minimum beside that path, and every method's highest free energy is on that same path, which needn't be the lowest by the other methods. These calculations missed their check against measurements. ωB97M-V's barriers are 13 kJ/mol (17%) off on average for molecules in water, and order 49 of 53 clearly different pairs rightly, but its differences are about as far off as the measured ones are large. Against films' etch rates it's 27 kJ/mol (30%) off for Si, Ge and their compounds, and 44 (54%) too low for metals' oxides. It orders only 24 of 35 clear pairs of films rightly, and wrongly makes nitride faster than silica in dilute HF, and Ge slower than Si in H₂O₂.", "A metal starts with at most four neighbours here, fewer than it has in many solids, and so may react far more easily than its film. Its levels include its uptake of water, which is taken to be fast, so they aren't like for like with a nonmetal's. It can take up only the case's own few waters, which it shares with any second metal, so it may still have too few.", {"for": ["OH⁻", "H₃O⁺ (hydrolysis)", "water, helped by H₃PO₄"], "about": "Water's own path also runs in such a bath, so a barrier above water's doesn't mean that this etchant slows the step."}, {"for": ["HF with H₃O⁺"], "about": "The etchant's parts start together, and the cost of bringing them together from a dilute bath is left out."}], "members": [{"member": "water", "ωB97M-V": 17.6, "PBE0-D3(BJ)": 32.1, "r²SCAN-D4": 10.4, "LC-ωPBE-D3(BJ)": 24.3, "ωB97M-V in C-PCM": 14.7}, {"member": "OH⁻", "ωB97M-V": -30.7, "PBE0-D3(BJ)": -15.8, "r²SCAN-D4": -38.9, "LC-ωPBE-D3(BJ)": -22.8, "ωB97M-V in C-PCM": -42.9}, {"member": "H₃O⁺ (hydrolysis)", "ωB97M-V": 20.4, "PBE0-D3(BJ)": 29.8, "r²SCAN-D4": 11.4, "LC-ωPBE-D3(BJ)": 22.2, "ωB97M-V in C-PCM": 15.8}, {"member": "HF", "ωB97M-V": 3.6, "PBE0-D3(BJ)": 11.8, "r²SCAN-D4": -14.1, "LC-ωPBE-D3(BJ)": 5.1, "ωB97M-V in C-PCM": -1.7}, {"member": "F⁻", "ωB97M-V": 6.3, "PBE0-D3(BJ)": 13.9, "r²SCAN-D4": -15.5, "LC-ωPBE-D3(BJ)": 12.3, "ωB97M-V in C-PCM": -7.5}, {"member": "HF with H₃O⁺", "ωB97M-V": -26.3, "PBE0-D3(BJ)": -7.5, "r²SCAN-D4": -27.2, "LC-ωPBE-D3(BJ)": -17.4, "ωB97M-V in C-PCM": -30.8}, {"member": "H₃PO₄", "ωB97M-V": 5.6, "PBE0-D3(BJ)": 14.6, "r²SCAN-D4": -4.8, "LC-ωPBE-D3(BJ)": 5.0, "ωB97M-V in C-PCM": 10.6}, {"member": "water, helped by H₃PO₄", "ωB97M-V": 18.2}]}, {"quantity": "the free energy of the whole reaction with the neutral reagent, between separate molecules with no explicit water at 25 °C, in kJ/mol", "methods_and_checks": ["Each cluster is a free molecule, whose name gives the bond that breaks after a dash, or as atoms 1 and 2 of its SMILES, and one step's rate isn't a film's etch rate. The functionals' values are def2-TZVPD single points by PySCF 2.15.1, in SMD water unless another continuum is named, on B3LYP-D4's structures, which a learned potential proposed, and with B3LYP-D4's vibrations. Any CCSD(T) is Psi4 1.11's DLPNO, with MP2's correction to the basis limit and ωB97M-V's solvation. The separate reactants are the cluster alone, and the etchant with its waters, each at 1 mol/L but for water, which is pure.", "Against eight measured equilibria, ωB97M-V's net reactions are 28 kJ/mol (109%) too favourable for the four in which HF replaces a borate's OH, and 6 (47%) off on average for the rest.", {"for": ["HF"], "about": "Against the NBS tables (Wagman et al., J. Phys. Chem. Ref. Data 11, Suppl. 2, 1982), ωB97M-V in SMD hydrates a lone HF 14 kJ/mol (43%) too weakly, and a water 4 kJ/mol (16%) too strongly, which by itself makes the side with HF too high."}], "members": [{"member": "water", "ωB97M-V": -6.4, "PBE0-D3(BJ)": -5.8, "r²SCAN-D4": -7.1, "LC-ωPBE-D3(BJ)": -4.6, "CCSD(T)": -5.3, "ωB97M-V in C-PCM": -5.3}, {"member": "HF", "ωB97M-V": -40.5, "PBE0-D3(BJ)": -38.7, "r²SCAN-D4": -43.3, "LC-ωPBE-D3(BJ)": -37.7, "CCSD(T)": -40.5, "ωB97M-V in C-PCM": -37.1}, {"member": "H₃PO₄", "ωB97M-V": 1.0, "PBE0-D3(BJ)": 1.2, "r²SCAN-D4": 1.3, "LC-ωPBE-D3(BJ)": 1.0, "CCSD(T)": 0.4, "ωB97M-V in C-PCM": 0.3}], "agreement": {"margin": 4.0, "all methods": {"on_each_member's_sign": {"agree": 2, "disagree": 0, "too_close_to_tell": 1}, "on_each_pair's_order": {"agree": 3, "disagree": 0}}, "PBE0-D3(BJ) against ωB97M-V": {"on_each_member's_sign": {"agree": 2, "disagree": 0, "too_close_to_tell": 1}, "on_each_pair's_order": {"agree": 3, "disagree": 0}, "mean_difference": 0.867, "mean_absolute_difference_as_percent_of_the_mean_size": 5.4, "mean_absolute_difference_in_changes_between_members_as_percent_of_their_mean_size": 3.9}, "r²SCAN-D4 against ωB97M-V": {"on_each_member's_sign": {"agree": 2, "disagree": 0, "too_close_to_tell": 1}, "on_each_pair's_order": {"agree": 3, "disagree": 0}, "mean_difference": -1.07, "mean_absolute_difference_as_percent_of_the_mean_size": 7.9, "mean_absolute_difference_in_changes_between_members_as_percent_of_their_mean_size": 7.5}, "LC-ωPBE-D3(BJ) against ωB97M-V": {"on_each_member's_sign": {"agree": 2, "disagree": 0, "too_close_to_tell": 1}, "on_each_pair's_order": {"agree": 3, "disagree": 0}, "mean_difference": 1.53, "mean_absolute_difference_as_percent_of_the_mean_size": 9.6, "mean_absolute_difference_in_changes_between_members_as_percent_of_their_mean_size": 6.7}, "CCSD(T) against ωB97M-V": {"on_each_member's_sign": {"agree": 2, "disagree": 0, "too_close_to_tell": 1}, "on_each_pair's_order": {"agree": 3, "disagree": 0}, "mean_difference": 0.167, "mean_absolute_difference_as_percent_of_the_mean_size": 3.5, "mean_absolute_difference_in_changes_between_members_as_percent_of_their_mean_size": 4.1}, "ωB97M-V in C-PCM against ωB97M-V": {"on_each_member's_sign": {"agree": 2, "disagree": 0, "too_close_to_tell": 1}, "on_each_pair's_order": {"agree": 3, "disagree": 0}, "mean_difference": 1.27, "mean_absolute_difference_as_percent_of_the_mean_size": 10.9, "mean_absolute_difference_in_changes_between_members_as_percent_of_their_mean_size": 9.9}}}]}